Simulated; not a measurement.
{"material": "amorphous Al₅₆Hf₃₄Ti₁₀ oxide", "family": "amorphous high-κ oxides", "design": {"base": "Al", "second": "Ti", "second_percent": 10, "third": "Hf", "third_percent": 34, "fourth": null, "fourth_percent": 0, "nitrogen": 0}, "nominal_atomic_percent": {"Al": 20.59, "Hf": 12.5, "O": 63.24, "Ti": 3.68}, "method": "One cell of this glass, which learned potentials quenched from the melt and DFT then relaxed. One cell's values scatter about the glass's. Springs kept the hot anions from pairing. So fast a quench leaves more disorder than a real glass has, and the composition may really crystallise or unmix. VASP then calculated the cells in r²SCAN+rVV10 at one k-point, without spin. A learned potential proposes how the ions follow a strain or a field, and directions in which it slides are pinned. That can leave one cell's modulus a fifth too high. The moduli are Voigt's averages, an upper bound. Neighbours are counted within 1.32 times the cation's usual distance to its three nearest anions, and their means are over the cations. The mean bond length averages each kind of bond's median. The formation energy is from the elements' crystals and molecules, with no correction. The electrons' responses are plain r²SCAN's. The spectrum is of independent electrons on a finer mesh, with the empty bands raised by HSE06's shift. Tauc's line is fitted where α is 30,000 to 100,000 per cm, and no gap is given where it ends well below the cells' lowest transitions. The index is at 633 nm, from ε∞ in a finite field, with that spectrum's dispersion.", "check_against_measurements": {"summary": "Against measurements on dense films and bulk glasses of oxides and oxynitrides, this method's mean error, and its root-mean-square error in a change, were: density 1% low and 5% (45 cases); Young's modulus 18% low and 21% (29 cases); index 1% high and 3% (34 cases); dielectric constant κ 3% low and 37% (76 cases); Tauc gap 13% low and 23% (31 cases, and 1 with no value). Over amorphous materials of all sorts, they were 1% high and 2% for 50 bond lengths, and 1% high and 13% for 53 coordination numbers. No formation energy or thermal conductivity was compared.", "properties": {"density": {"bar": "met", "least_change_taken_as_resolved": "12%"}, "Young's modulus": {"bar": "missed, with an error in a change of 21% (23% among films), against a bar of 11% and 64% for predicting no change", "least_change_taken_as_resolved": "26%"}, "refractive index": {"bar": "missed, with an error in a change of 4.1% among films, against a bar of 3.5% and 19% for predicting no change", "least_change_taken_as_resolved": "7%"}, "dielectric constant κ": {"bar": "missed, with an error in a change of 37% (45% among films), against a bar of 15% and 90% for predicting no change", "least_change_taken_as_resolved": "57%"}, "Tauc gap": {"bar": "missed, with an error in a change of 23%, against a bar of 9% and 39% for predicting no change", "least_change_taken_as_resolved": "26%"}, "mean bond length": {"bar": "missed, with an error in a change of 2.7% among films, against a bar of 2% and 22% for predicting no change", "least_change_taken_as_resolved": "4%"}, "mean coordination number": {"bar": "missed, with an error in a change of 13% (15% among films), against a bar of 10% and 69% for predicting no change", "least_change_taken_as_resolved": "17%"}}}, "atoms_in_the_cell": {"Al": 20, "Hf": 12, "O": 62, "Ti": 4}, "density_g_per_cm3": 5.878, "youngs_modulus_gpa": 140.458, "mean_coordination": 5.333, "mean_bond_length_angstrom": 1.945, "formation_energy_ev_per_atom": -3.417, "static_dielectric_constant": 16.747, "refractive_index": 1.942, "tauc_gap_ev": 4.509, "bulk_modulus_gpa": 131.035, "shear_modulus_gpa": 53.149, "electronic_dielectric_constant": 3.669, "hse06_gap_between_levels_at_gamma_ev": 4.275, "failures": [], "structure_from_the_learned_potential": {"cubic_cell_side_angstrom": 10.308, "positions_angstrom": {"Al": [[8.237, 6.047, 4.875], [0.375, 10.234, 1.813], [1.443, 7.715, 0.478], [0.711, 5.713, 3.978], [4.196, 6.751, 1.603], [9.177, 9.396, 4.026], [0.114, 5.298, 6.957], [2.479, 1.437, 3.332], [2.697, 5.056, 8.91], [4.823, 3.396, 5.486], [3.542, 5.994, 4.478], [9.667, 2.275, 3.61], [6.555, 0.721, 4.655], [3.97, 2.341, 8.403], [2.071, 8.524, 3.412], [7.532, 3.669, 5.766], [2.672, 0.509, 0.339], [7.225, 4.105, 2.508], [5.227, 6.141, 6.837], [2.286, 4.101, 1.678]], "Hf": [[6.022, 9.943, 1.334], [9.085, 1.305, 6.845], [8.846, 7.486, 1.878], [3.686, 7.921, 8.826], [9.792, 4.64, 1.104], [7.331, 3.671, 9.133], [1.907, 3.067, 5.819], [8.801, 9.647, 9.388], [3.616, 9.869, 5.825], [4.82, 3.096, 1.093], [7.543, 8.63, 6.478], [0.718, 2.433, 9.218]], "O": [[8.923, 3.283, 2.385], [9.449, 6.348, 3.652], [1.089, 2.278, 4.056], [5.694, 2.291, 9.0], [7.894, 2.854, 7.373], [0.065, 6.563, 0.839], [5.279, 8.272, 2.092], [3.798, 8.914, 4.025], [8.728, 5.234, 6.395], [1.999, 6.83, 4.269], [1.297, 3.954, 0.235], [9.999, 9.711, 7.522], [7.989, 5.634, 1.615], [5.756, 9.566, 5.421], [2.256, 6.639, 9.63], [8.177, 0.086, 5.265], [4.454, 0.924, 0.765], [7.382, 0.084, 7.655], [6.791, 3.495, 0.738], [0.184, 8.645, 2.92], [6.919, 7.173, 5.211], [10.146, 9.042, 0.505], [2.492, 9.116, 10.093], [5.762, 7.653, 7.677], [3.735, 4.982, 1.423], [0.798, 4.707, 5.415], [2.117, 10.252, 2.43], [1.582, 9.432, 5.073], [0.687, 1.997, 7.031], [5.584, 3.472, 2.846], [1.31, 4.295, 7.931], [9.36, 8.25, 5.483], [3.308, 1.386, 4.904], [7.557, 8.239, 0.439], [2.672, 8.794, 7.267], [4.957, 6.878, 10.258], [5.896, 4.588, 6.327], [0.604, 6.929, 7.239], [7.282, 0.429, 10.233], [3.663, 3.042, 6.848], [8.924, 2.545, 5.161], [9.274, 3.835, 9.643], [2.56, 1.511, 9.117], [8.16, 8.013, 8.319], [4.781, 6.334, 3.273], [0.982, 4.669, 2.633], [6.933, 5.557, 8.91], [2.557, 7.553, 1.88], [4.503, 0.591, 7.508], [0.934, 1.174, 0.629], [9.393, 1.292, 8.956], [7.482, 4.614, 4.213], [9.557, 0.61, 3.022], [5.284, 9.231, 9.557], [4.426, 7.035, 5.551], [2.998, 2.562, 2.098], [3.425, 4.268, 4.736], [6.299, 0.632, 2.963], [3.776, 3.764, 9.511], [7.788, 8.641, 3.154], [3.79, 5.99, 7.849], [6.193, 2.284, 5.343]], "Ti": [[6.59, 7.25, 9.395], [5.459, 7.975, 3.985], [5.909, 0.438, 8.701], [0.746, 8.557, 6.564]]}}, "structure_relaxed_by_dft": {"cubic_cell_side_angstrom": 10.297, "positions_angstrom": {"Al": [[8.222, 6.029, 4.88], [0.373, 10.219, 1.813], [1.453, 7.694, 0.47], [0.706, 5.712, 3.986], [4.198, 6.742, 1.603], [9.163, 9.376, 4.034], [0.113, 5.281, 6.971], [2.473, 1.434, 3.321], [2.72, 5.051, 8.872], [4.818, 3.394, 5.47], [3.541, 6.001, 4.485], [9.644, 2.267, 3.595], [6.541, 0.715, 4.654], [3.965, 2.329, 8.385], [2.067, 8.518, 3.405], [7.522, 3.652, 5.753], [2.664, 0.502, 0.318], [7.212, 4.109, 2.494], [5.257, 6.16, 6.806], [2.284, 4.105, 1.683]], "Hf": [[6.011, 9.927, 1.308], [9.081, 1.303, 6.833], [8.833, 7.483, 1.886], [3.696, 7.905, 8.81], [9.782, 4.64, 1.096], [7.328, 3.673, 9.105], [1.906, 3.055, 5.794], [8.798, 9.659, 9.386], [3.611, 9.842, 5.814], [4.809, 3.096, 1.085], [7.538, 8.617, 6.484], [0.713, 2.429, 9.206]], "O": [[8.903, 3.275, 2.368], [9.437, 6.352, 3.667], [1.077, 2.279, 4.03], [5.687, 2.288, 8.978], [7.875, 2.833, 7.357], [0.063, 6.565, 0.834], [5.294, 8.245, 2.084], [3.805, 8.921, 3.996], [8.72, 5.21, 6.395], [1.998, 6.832, 4.27], [1.282, 3.924, 0.255], [10.0, 9.707, 7.537], [7.975, 5.643, 1.623], [5.756, 9.549, 5.428], [2.272, 6.617, 9.617], [8.162, 0.08, 5.268], [4.436, 0.918, 0.761], [7.392, 0.079, 7.656], [6.773, 3.527, 0.718], [0.18, 8.632, 2.919], [6.895, 7.131, 5.256], [10.135, 9.036, 0.506], [2.49, 9.095, 10.071], [5.759, 7.66, 7.68], [3.739, 4.98, 1.422], [0.795, 4.704, 5.42], [2.108, 10.236, 2.433], [1.587, 9.412, 5.07], [0.685, 2.004, 7.023], [5.578, 3.462, 2.845], [1.321, 4.289, 7.933], [9.357, 8.251, 5.496], [3.288, 1.374, 4.897], [7.541, 8.268, 0.457], [2.668, 8.78, 7.262], [4.962, 6.87, 10.248], [5.892, 4.585, 6.314], [0.592, 6.918, 7.252], [7.264, 0.456, 10.221], [3.662, 3.026, 6.829], [8.912, 2.534, 5.151], [9.267, 3.851, 9.609], [2.558, 1.501, 9.093], [8.153, 8.018, 8.332], [4.774, 6.337, 3.28], [0.978, 4.686, 2.629], [6.933, 5.563, 8.88], [2.561, 7.548, 1.878], [4.499, 0.578, 7.491], [0.933, 1.16, 0.62], [9.365, 1.308, 8.949], [7.477, 4.602, 4.204], [9.53, 0.598, 3.018], [5.28, 9.229, 9.551], [4.414, 7.069, 5.548], [2.994, 2.563, 2.097], [3.418, 4.275, 4.733], [6.258, 0.59, 2.969], [3.767, 3.752, 9.502], [7.763, 8.597, 3.194], [3.814, 5.989, 7.826], [6.186, 2.279, 5.335]], "Ti": [[6.599, 7.251, 9.397], [5.466, 7.99, 3.969], [5.912, 0.443, 8.674], [0.752, 8.547, 6.578]]}}, "run_times": ["melt and quench on the learned potential PET-MAD-S 1.6 (with VASP's single points, to correct its pressure), 6 runs (98 to 103 atoms): 6,436 to 7,456 s each on 4 vCPUs (AMD EPYC).", "r²SCAN+rVV10 relaxation in VASP, 6 runs (98 to 103 atoms): 226 to 747 s each on 16 vCPUs (AMD EPYC, Intel Xeon).", "r²SCAN response to a field in VASP, 4 runs (98 atoms): 541 to 2,013 s each on 16 vCPUs (AMD EPYC, Intel Xeon).", "r²SCAN+rVV10 force constants in VASP, 4 runs (98 atoms): 484 to 918 s each on 16 vCPUs (AMD EPYC).", "r²SCAN+rVV10 elastic constants in VASP, 6 runs (98 to 103 atoms): 576 to 1,250 s each on 16 vCPUs (AMD EPYC, Intel Xeon).", "HSE06 levels in VASP, 4 runs (98 atoms): 160 to 258 s each on 16 vCPUs (AMD EPYC, Intel Xeon).", "r²SCAN optical spectrum in VASP, 4 runs (98 atoms): 367 to 786 s each on 16 vCPUs (AMD EPYC, Intel Xeon)."]}